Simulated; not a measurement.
{"formula": "Pb4Zr3TiO12", "space_group": "P1", "property": "band gap under pressure", "method": {"name": "r²SCAN, from cells of slightly less and more volume with the shape and atoms relaxed, at 0 K", "program": "dft", "known_error": "In our tests of r²SCAN on nine mostly stiff crystals without moments, the gap's dE/d ln V was on average 1.0 eV from the measured one and its dE/dP 7 meV per GPa, though a soft crystal's error per GPa can be many times that."}, "notes": ["The slopes leave out spin–orbit coupling, which can change them.", "The remaining notes are on the crystal's structure and ground state.", "In a wide-gap oxide of Ti, V, Nb, Ta, Mo or W, the gap in r²SCAN is typically 0 to 15% below the measured edge of absorption, by our tests.", "With spin–orbit coupling a gap in r²SCAN is usually too narrow, so it needn't be nearer the real one than the gap without."], "values": {"gap_slope_with_pressure_meV_per_GPa": null, "gap_slope_with_log_volume_eV": null, "least_direct_gap_slope_with_log_volume_eV": null, "hydrostatic_bulk_modulus_GPa": null}, "structure": {"cell": {"a": 5.81, "b": 5.876, "c": 10.075, "alpha": 73.4, "beta": 90.15, "gamma": 60.12}, "sites": [["Pb", "1a", 0, 0, 0], ["Pb", "1a", 0.2376, 0.5019, 0.7444], ["Pb", "1a", 0.4798, 0.0087, 0.476], ["Pb", "1a", 0.7277, 0.5178, 0.2364], ["Zr", "1a", 0.1369, 0.6946, 0.3721], ["Zr", "1a", 0.6442, 0.6903, 0.8777], ["Zr", "1a", 0.892, 0.1885, 0.6255], ["Ti", "1a", 0.3901, 0.1994, 0.1219], ["O", "1a", 0.0122, 0.8871, 0.5159], ["O", "1a", 0.0321, 0.3847, 0.0228], ["O", "1a", 0.0361, 0.3901, 0.4848], ["O", "1a", 0.2971, 0.8864, 0.7402], ["O", "1a", 0.3059, 0.9024, 0.2602], ["O", "1a", 0.3111, 0.3876, 0.2541], ["O", "1a", 0.5038, 0.9061, 0.0148], ["O", "1a", 0.5144, 0.39, 0.5116], ["O", "1a", 0.5263, 0.3901, -0.0004], ["O", "1a", 0.7748, 0.9036, 0.2382], ["O", "1a", 0.8227, 0.8853, 0.7706], ["O", "1a", 0.82, 0.3858, 0.7708]], "relaxed_in": "r²SCAN", "starting_structure": "a calculated one from the Materials Project"}, "ground_state": {"method": "r²SCAN", "program": "dft", "energy_above_hull_meV_per_atom": 35, "band_gap_eV": 3.17, "band_gap_with_spin_orbit_eV": 3.07, "magnetic_order": "none"}, "notes_on_the_results": {"notes": ["Under pressure the cell's shape doesn't follow smoothly, so the numbers that follow may be far off, and don't count as results. With 2% less and more volume (steps of 0.02 in ln V), and the shape and atoms relaxed, the pressure changes by +1.77 and −1.37 GPa, which is a bulk modulus of 78.5 GPa. Each 1% of volume changes a by 0.33%, b by 0.65% and c by 0.20%, and the angles too. The r²SCAN gap changes by −100 meV when squeezed and by −7 meV when stretched. Those make no single slope. The squeezed side alone gives a dE/d ln V of 4.98 eV and the stretched side −0.35, and neither counts as a result. The least direct gap is given no slope, since the cell folds the bands of a smaller one."]}, "run_times": {"this_property": ["r²SCAN relaxation in a fixed cell, 11 runs (20 atoms, 168 k-points): from 48 s (3 steps) to 4.0 min (7 steps) on 16 vCPUs, summing to 25 min.", "r²SCAN single point with band energies, 3 runs (20 atoms, 32 k-points, bands at 95 k-points): 20 to 24 s each on 16 vCPUs (AMD EPYC), summing to 65 s.", "Together these used 6.9 vCPU-hours."]}}